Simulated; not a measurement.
{"formula": "Ce(IO3)3", "space_group": "P2_1/c", "property": "band gap", "method": {"name": "HSE06, without phonons or spin–orbit coupling", "program": "dft", "known_error": "We have no test on such magnets, and in our tests on 44 magnetic insulators of 3d metals HSE06 missed the measured gap by 0.7 eV on average."}, "notes": ["Spin–orbit coupling, which is left out, splits a partly filled f shell, and may change this gap markedly.", "The remaining notes are on the crystal's structure and ground state.", "r²SCAN leaves the 4f electron of trivalent Ce at the Fermi level, which can make an insulator a metal. A partly filled 4f shell has several states in r²SCAN, and a calculation can end in one that is up to 0.1 eV per atom above the lowest.", "r²SCAN can choose the wrong magnetic order, or give one to a crystal that really has none."], "caution": "The crystal's structure or ground state is in some doubt; see the notes after the results.", "structure": {"cell": {"a": 8.904, "b": 5.999, "c": 16.895, "beta": 114.64}, "sites": [["Ce", "4e", 0.1388, 0.2341, 0.0993], ["I", "4e", 0.0703, 0.1871, 0.35], ["I", "4e", 0.3601, 0.6387, 0.5226], ["I", "4e", 0.415, 0.5929, 0.8008], ["O", "4e", 0.0613, 0.0488, 0.704], ["O", "4e", 0.0938, 0.0914, 0.4571], ["O", "4e", 0.0939, 0.6097, 0.6703], ["O", "4e", 0.136, 0.6002, 0.4908], ["O", "4e", 0.3321, 0.5912, 0.8822], ["O", "4e", 0.3419, 0.1802, 0.2549], ["O", "4e", 0.3595, 0.0854, 0.9476], ["O", "4e", 0.3724, 0.4968, 0.1331], ["O", "4e", 0.4042, 0.0273, 0.1197]], "relaxed_in": "r²SCAN", "starting_structure": "a measured one from the Crystallography Open Database"}, "values": {"band_gap_eV": 3.15, "gap_type": "direct", "valence_top_at": "Γ", "conduction_bottom_at": "Γ", "least_direct_gap_eV": 3.15, "band_gap_with_spin_orbit_eV": null}, "ground_state": {"method": "r²SCAN", "program": "dft", "energy_above_hull_meV_per_atom": 19, "band_gap_eV": 0.87, "band_gap_with_spin_orbit_eV": 0.78, "magnetic_order": "ferromagnetic", "kind_of_order_is_decided_in_this_method": false}, "notes_on_the_results": {"notes": ["Both edges belong to the majority spin.", "HSE06 with spin–orbit coupling isn't set up here for magnets. The change that the coupling makes in r²SCAN would leave a gap of 3.06 eV, but what it does to this partly filled shell there needn't hold in HSE06.", "The remaining notes are on the crystal's structure and ground state.", "The magnetic order is undecided, since the lowest states are too close to rank with confidence."]}, "run_times": {"this_property": ["HSE06 single point with band energies (52 atoms, 8 k-points, bands at 4 k-points, spin-polarised): 55 min on 32 vCPUs (AMD EPYC)."]}}